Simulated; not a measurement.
{"formula": "Ba2HfS4", "space_group": "I4/mmm", "property": "electric field gradients and quadrupole couplings", "method": {"name": "r²SCAN+rVV10", "program": "dft", "known_error": "In our tests on 74 crystals, 83 quadrupole couplings of various elements lay typically 10% from the measured ones, and within 25% four times in five, though small ones can be far off."}, "notes": ["The gradients are for atoms at rest. Vzz is the tensor's principal value of largest size. A coupling is the size of eQVzz/h, for the isotope's tabulated quadrupole moment Q (Stone, IAEA, INDC(NDS)-0833, 2021). A site's number counts its element's sites in the structure's order.", "Spin–orbit coupling is left out, which can move the gradients at and beside Hf. In our tests it moved some heavy elements' by next to nothing, and Bi's in Bi₂Se₃ by over half.", "The remaining notes are on the crystal's structure and ground state.", "The gap in r²SCAN+rVV10 is typically 20 to 30% too narrow, by our tests."], "structure": {"cell": {"a": 4.925, "c": 15.732}, "sites": [["Ba", "4e", 0, 0, 0.3579], ["Hf", "2a", 0, 0, 0], ["S", "4c", 0, 0.5, 0], ["S", "4e", 0, 0, 0.1625]], "relaxed_in": "r²SCAN+rVV10", "starting_structure": "a calculated one from the Materials Project"}, "values": {"sites": {"Ba": {"Vzz_1e21_V_per_m2": -4.5, "asymmetry": 0.0, "isotope": "137Ba", "quadrupole_coupling_size_MHz": 25.7, "highest_NQR_line_MHz": 12.8}, "Hf": {"Vzz_1e21_V_per_m2": -2.7, "asymmetry": 0.0, "isotope": "177Hf", "quadrupole_coupling_size_MHz": 220, "highest_NQR_line_MHz": 47.1}, "S1": {"Vzz_1e21_V_per_m2": -1.3, "asymmetry": 0.19, "Vzz_axis": "along c", "isotope": "33S", "quadrupole_coupling_size_MHz": 2.18, "highest_NQR_line_MHz": 1.09}, "S2": {"Vzz_1e21_V_per_m2": -0.41, "asymmetry": 0.0, "Vzz_axis": "along c (towards a neighbouring Hf)", "isotope": "33S", "quadrupole_coupling_size_MHz": 0.694, "highest_NQR_line_MHz": 0.347}}}, "ground_state": {"method": "r²SCAN+rVV10", "program": "dft", "energy_above_hull_meV_per_atom": 1, "magnetic_order": "none"}, "notes_on_the_results": {"notes": ["By Löwdin's projections, S1's p orbital along the axis of Vzz holds 1.61 electrons, and the two across it 1.57 each on average; S2's p orbital along the axis of Vzz holds 1.58 electrons, and the two across it 1.62 each on average. These counts move charge from anions to cations, so they compare only between sites with like neighbours, and to about 0.03 electron. So small an imbalance says little about the gradient."]}, "run_times": {"this_property": ["r²SCAN+rVV10 single point with electric field gradients (7 atoms, 243 k-points): 10 s on 4 vCPUs (AMD EPYC).", "r²SCAN+rVV10 single point (7 atoms, 243 k-points): 11 s on 4 vCPUs (AMD EPYC).", "Together these used 84 vCPU-seconds."]}}